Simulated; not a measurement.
{"formula": "Na2In2SiS6", "space_group": "Cc", "property": "an insulator's quasiparticle gap, as photoemission measures it", "method": {"name": "G₀W₀, starting from the crystal as relaxed in r²SCAN", "program": "dft", "settings": {"start": "PBE"}, "as_run": ["G₀W₀ from PBE, by the DFT code, on the structure that r²SCAN relaxed in the DFT code, with the screening's full dependence on frequency and without spin–orbit coupling or phonons."], "by_quantity": ["band gap, least direct gap: G₀W₀ from PBE"], "in_general": "One step of many-body perturbation theory corrects a starting functional's band edges for screened exchange and correlation. Excitons, phonons and spin–orbit coupling, which usually lower absorption edges, are left out. Started from r²SCAN it averaged 0.1 eV above 24 simple solids' measured gaps, and started from HSE06 0.3, scattering by 0.2. From r²SCAN, shallow filled d levels left gaps too narrow, by 1.4 eV in CuCl and 0.5 in ZnO, probably partly because our basis is incomplete. The DFT code calculates the quasiparticle levels. Our own scripts extrapolate them in plane waves and k-points, interpolate the corrections onto the crystal's denser bands, and for heavy atoms may estimate spin–orbit coupling from its effect in r²SCAN.", "caveats": ["One step of GW depends on its start. From PBE it usually leaves gaps too narrow, most with shallow filled d levels, or where it more than doubles PBE's gap."]}, "notes": ["G₀W₀ from PBE, by the DFT code, on the structure that r²SCAN relaxed in the DFT code, with the screening's full dependence on frequency and without spin–orbit coupling or phonons."], "caution": "Some of these results are doubtful; see the notes after them.", "values": {"band_gap_by_G₀W₀_from_PBE_in_eV": 3.88, "least_direct_gap_by_G₀W₀_from_PBE_in_eV": 3.88, "excess_of_the_least_direct_gap_over_the_band_gap_by_G₀W₀_from_PBE_in_eV": 0}, "structure": {"cell": {"a": 12.023, "b": 7.901, "c": 12.318, "beta": 108.26}, "sites": [["Na", "4a", 0, 0.0718, 0], ["Na", "4a", 0.2199, 0.2915, 0.6811], ["In", "4a", 0.0433, 0.4116, 0.3175], ["In", "4a", 0.3606, 0.0524, 0.0157], ["Si", "4a", 0.2978, 0.2176, 0.2592], ["S", "4a", 0.0235, 0.279, 0.4901], ["S", "4a", 0.2235, 0.0071, 0.3188], ["S", "4a", 0.2243, 0.2354, 0.079], ["S", "4a", 0.256, 0.4432, 0.3359], ["S", "4a", 0.421, 0.2045, 0.6333], ["S", "4a", 0.4841, 0.2181, 0.3083]], "relaxed_in": "r²SCAN", "starting_structure": "a measured one from the Crystallography Open Database"}, "notes_on_the_results": {"notes": ["Band gap by G₀W₀: 3.88 eV, direct, at Γ. Other k-points, in another valley or along a flat band, lie so near an edge in energy that whether the gap is direct is too close to tell. Taken at face value, the valence band is 0.05 eV lower at the zone-boundary point k = (0.5, 0.5, −0.5) than at Γ. Here k is in the reciprocal axes of the conventional cell.", "In PBE, G₀W₀'s two edge states lie 2.38 eV apart. With bare exact exchange in place of PBE's exchange and correlation they would lie 9.4 eV apart, so screening takes back 5.5 eV. The quasiparticles' weights Z are 0.75 at the top and 0.80 at the bottom.", "Convergence: 15 k-points, with the screening and the empty bands cut off at 100 eV, give an unconverged 3.75 eV. Extrapolating the mesh, from 4 and 15 points, changes that by +0.02 eV. Extrapolating the basis, by runs with harder PAW files and cutoffs of up to 260 eV on a coarser mesh, and by a remainder that is fitted to higher cutoffs in small cells, changes it by +0.10 eV. The numerical error is about ±0.06 eV, mostly from the basis.", "Spin–orbit coupling changes r²SCAN's gap by under 0.02 eV."], "on_the_method": {"caveats": ["The numerical error is about ±0.06 eV, mostly from the basis."], "uncertainty_of_the_calculation": {"band gap": "0.06 eV"}}}, "run_times": {"this_calculation": ["G₀W₀@PBE quasiparticle energies with their ground state, 2 runs (22 atoms): 6.0 min (4 k-points, 1,346 bands, 100 eV screening cutoff) and 8.0 min (2 k-points, 2,774 bands, 165 eV screening cutoff) on 16 vCPUs (Intel Xeon).", "G₀W₀@PBE quasiparticle energies with their ground state, 2 runs (22 atoms): 12 min (15 k-points, 1,346 bands, 100 eV screening cutoff) and 14 min (2 k-points, 5,390 bands, 260 eV screening cutoff) on 60 vCPUs (AMD EPYC).", "G₀W₀@PBE quasiparticle energies with their ground state, 2 runs (22 atoms, 2 k-points): 3.8 min (1,346 bands, 100 eV screening cutoff) and 27 min (1,458 bands, 105 eV screening cutoff) on 4 vCPUs (AMD EPYC).", "r²SCAN single point with band energies, 2 runs (22 atoms, 24 k-points): 22 s (bands at 1 k-point) and 24 s (bands at 5 k-points) on 4 vCPUs (AMD EPYC).", "r²SCAN+SOC single point with band energies (22 atoms, 24 k-points, with a search for the band edges over many further k-points): 2.8 min on 16 vCPUs (Intel Xeon).", "Together these used 32 vCPU-hours."]}}